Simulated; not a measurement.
{"formula": "C14H17NO5", "space_group": "P2_1", "property": "effective masses", "method": {"name": "r²SCAN+rVV10 without spin–orbit coupling or phonons, as the bare bands' conductivity masses, averaged over each edge's carriers at 300 K", "program": "The DFT code and BoltzTraP2 26.3.1"}, "notes": ["A carrier's mass is the harmonic mean over directions.", "The distance to the next band is the least at one k-point, among the states within 0.1 eV of the edge.", "A density-of-states mass gives the effective density of states at 300 K, and can lie under the conductivity mass where a band isn't parabolic.", "Values are capped at 50 mₑ. A heavier mass is only rough, and the interpolation's noise can make it far too light.", "Coordinates of k are in the reciprocal axes of the conventional cell.", "The remaining notes are on the crystal's structure and ground state.", "In a crystal of molecules, the gap in r²SCAN+rVV10 was typically 35 to 45% narrower than by G₀W₀ in our tests."], "caution": "Some of these results are doubtful; see the notes after them.", "structure": {"cell": {"a": 10.063, "b": 5.865, "c": 11.207, "beta": 97.32}, "sites": [["C", "2a", 0.0247, 0, 0.138], ["C", "2a", 0.1163, 0.8673, 0.3943], ["C", "2a", 0.1214, 0.8543, 0.5188], ["C", "2a", 0.1578, 0.0833, 0.2049], ["C", "2a", 0.1632, 0.0604, 0.34], ["C", "2a", 0.1737, 0.0342, 0.5908], ["C", "2a", 0.2151, 0.2401, 0.4137], ["C", "2a", 0.2212, 0.2272, 0.5379], ["C", "2a", 0.2591, 0.7072, 0.1393], ["C", "2a", 0.2758, 0.9647, 0.1515], ["C", "2a", 0.2938, 0.0772, 0.0294], ["C", "2a", 0.3924, 0.9676, 0.9573], ["C", "2a", 0.4047, 0.0131, 0.2363], ["C", "2a", 0.4604, 0.8036, 0.668], ["H", "2a", -0.0033, 0.8281, 0.1608], ["H", "2a", 0.0234, 0.0165, 0.0409], ["H", "2a", 0.0725, 0.7261, 0.3405], ["H", "2a", 0.0833, 0.7032, 0.5585], ["H", "2a", 0.1657, 0.2637, 0.1833], ["H", "2a", 0.1771, 0.0245, 0.6878], ["H", "2a", 0.1739, 0.662, 0.0736], ["H", "2a", 0.2442, 0.6346, 0.2261], ["H", "2a", 0.2512, 0.3921, 0.3732], ["H", "2a", 0.2624, 0.3677, 0.5935], ["H", "2a", 0.3479, 0.6266, 0.1124], ["H", "2a", 0.3516, 0.8058, 0.9204], ["H", "2a", 0.3678, 0.7339, 0.6932], ["H", "2a", 0.4094, 0.0788, 0.883], ["H", "2a", 0.4602, 0.9886, 0.6701], ["H", "2a", 0.4869, 0.929, 0.0133], ["H", "2a", 0.4765, 0.741, 0.5792], ["O", "2a", 0.0805, 0.8532, 0.8583], ["O", "2a", 0.1725, 0.5684, 0.7777], ["O", "2a", 0.232, 0.247, -0.0051], ["O", "2a", 0.4281, 0.2364, 0.2444], ["O", "2a", 0.4751, 0.8693, 0.2893], ["N", "2a", 0.0852, 0.651, 0.83]], "relaxed_in": "r²SCAN+rVV10", "starting_structure": "a measured one from the Crystallography Open Database"}, "values": {"electron_mass_mₑ": 22, "electron_masses_by_direction_mₑ": {"along b": 9.0, "along a": 43, "normal to the ab plane": "over 50"}, "electron_density_of_states_mass_mₑ": 10, "effective_density_of_conduction_states_at_300_K_per_cm3": 8.3e+20, "conduction_bottom_at": "Γ", "distance_to_the_next_conduction_band_eV": 0.04, "hole_mass_mₑ": 21, "hole_masses_by_direction_mₑ": {"along b": 8.4, "at 7° from a": 47, "at 7° from the normal to the ab plane": "over 50"}, "hole_density_of_states_mass_mₑ": 14, "effective_density_of_valence_states_at_300_K_per_cm3": 1.3e+21, "valence_top_at": "near k = (0, 0.3, 0.5)", "distance_to_the_next_valence_band_eV": 0.0}, "ground_state": {"method": "r²SCAN+rVV10", "program": "dft", "energy_above_hull_meV_per_atom": 269, "magnetic_order": "none"}, "notes_on_the_results": {"notes": ["Electrons, whose edge lies at Γ: 8.97 mₑ along b, 42.9 along a and 2300 normal to the ab plane, with a harmonic mean of 22.2. Their density-of-states mass, with all bands and valleys, is 10.3 mₑ. At the edge's own wavevector, the next band lies 0.24 eV higher. Among the states within 0.1 eV of the edge, that vertical distance falls to about 0.04 eV.", "Holes, whose edge lies at a point near k = (0, 0.3, 0.5): 8.40 mₑ along b, 46.8 at 7° from a and 280 at 7° from the normal to the ab plane, with a harmonic mean of 20.8. Their density-of-states mass, with all bands and valleys, is 13.6 mₑ. At the edge's own wavevector, the next band lies 0.10 eV lower. Among the states within 0.1 eV of the edge, that vertical distance falls to zero.", "HSE06 puts the conduction bottom at zone-boundary point k = (0, 0, 0.5), so the electrons' masses may differ from these.", "The remaining notes are on the crystal's structure and ground state.", "Its volume ends 5% smaller than in the measured structure from which it began. The calculation leaves out thermal and zero-point expansion."], "on_the_method": {"known_error": "We have no test on crystals of molecules or on bands as narrow as its electrons' and holes', whose masses depend strongly on the functional, and whose real carriers often hop as small polarons."}}, "run_times": {"this_property": ["r²SCAN+rVV10 single point with band energies, 6 runs (74 atoms, 18 k-points): from 17 s (bands at 1 k-point) to 5.6 min (bands at 320 k-points) on 16 vCPUs (Intel Xeon), summing to 13 min.", "BoltzTraP2, band interpolation and Boltzmann transport (74 atoms, 8 bands, 150 irreducible k-points): 3 s on 4 vCPUs (Intel Xeon).", "Together these used 3.4 vCPU-hours."]}}